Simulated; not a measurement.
{"formula": "Ni6In2AlSn3", "space_group": "Pmm2", "property": "optical response and colour of a metal", "method": {"name": "r²SCAN", "program": "dft", "known_error": "In our tests on 21 metals, its reflectance near 633 nm missed the measured one by 4 percentage points in the median, but by 19 to 28 in copper, TiN and AuAl₂, and in an earlier test by 38 in VN."}, "notes": ["The spectrum is that of independent particles, without local fields or spin–orbit coupling. The free electrons' damping isn't calculated, but taken as 0.1 eV. The transitions between bands are smeared by 0.1 eV, and their lifetimes, which would smooth peaks and dips, are left out.", "A reflectance is a flat surface's at normal incidence, and the colour is that of its mirror reflection in daylight. They and ε are means over polarisations. The film is free-standing and has that mean ε, and the sunlight is AM1.5G. The sphere is far smaller than the wavelength, and a value for a range is a mean over photon energy. The dip is the lowest clear local minimum from 390 to 750 nm, and its place is only rough.", "The lowest plasmon is taken as the first energy at which ε₁ rises through zero with an ε₂ under 2, or under 5 if that zero is sharp. The strongest peak of energy loss can lie far higher. Over 8 eV ε₁ often grazes zero, so the plasmon can be many eV wide, and another zero could have counted. Its energy hasn't been tested against measurement."], "values": {"unscreened_plasma_energy_of_free_electrons_eV": 4.63, "least_unscreened_plasma_energy_over_polarisations_eV": 3.23, "polarisation_of_plasmon_and_onset": "along a", "lowest_plasmon_eV": 13.78, "interband_onset_eV": null, "reflectance_percent": {"450 nm": 38, "550 nm": 47, "633 nm": 63, "650 nm": 64}, "permittivity_at_633_nm": {"ε1": -6.9, "ε2": 12}, "dip_in_reflectance": {"wavelength_nm": 420, "reflectance_percent": 36}, "interband_ε2": {"0.5 eV": 43, "0.75 eV": 35, "1 eV": 29, "1.25 eV": 32, "1.5 eV": 24, "2 eV": 11, "3 eV": 9.5, "5 eV": 8.3}, "plasmonic_quality_−ε1/ε2_at_633_nm": 0.59, "colour_CIELAB": {"L*": 76, "a*": 7, "b*": 13, "C*": 15}, "sunlight_absorbed_by_an_opaque_piece_percent": 39, "daylight_through_a_10_nm_film_percent": 40, "width_of_hyperbolic_range_eV": 0.0, "absorption_of_a_small_sphere_in_water_um2_per_um3": {"400 to 700 nm": 22, "700 to 1350 nm": 4.1}, "mean_interband_ε2_from_800_to_2500_nm": 32}, "structure": {"cell": {"a": 4.273, "b": 5.152, "c": 8.955}, "sites": [["Ni", "1a", 0, 0, 0], ["Ni", "1b", 0, 0.5, 0.4872], ["Ni", "2g", 0, 0.243, 0.2397], ["Ni", "2g", 0, 0.2489, 0.742], ["In", "1c", 0.5, 0, 0.8353], ["In", "1d", 0.5, 0.5, 0.657], ["Al", "1c", 0.5, 0, 0.1599], ["Sn", "1a", 0, 0, 0.4934], ["Sn", "1b", 0, 0.5, 0.9902], ["Sn", "1d", 0.5, 0.5, 0.3156]], "relaxed_in": "r²SCAN", "starting_structure": "a calculated one, made by putting other elements into a structure from the Materials Project or the Crystallography Open Database and relaxing it with the learned potential PET-OMat"}, "ground_state": {"method": "r²SCAN", "program": "dft", "energy_above_hull_meV_per_atom": 58, "magnetic_order": "none"}, "notes_on_the_results": {"notes": ["The free electrons' plasma energy is 4.63 eV (6.6 along a, 3.3 along b and 3.2 along c). The plasmon is given for light polarised along a, where the crystal conducts best. That polarisation's ε₁ first rises through zero at 2.94 eV, but with an ε₂ of 6.2 that is too damped to count as a plasmon. The lowest zero that is sharp, or has little loss, is the plasmon at 13.78 eV.", "Up to 8 eV, the mean ε₂ of the transitions between bands has a local peak of 16 at 3.6 eV. For light polarised along a, the ε₂ of the transitions between bands is already over 1 at 0.3 eV, the lowest energy that is looked at, so no onset is given. A clear window, in which it stays under 1 just above the plasmon, is looked for only where the plasmon lies under 5 eV.", "At 633 nm, by axis, ε is −11 + 6.6i along a, −4.8 + 14i along b and −4.8 + 14i along c. Depending on the polarisation, it reflects 76% along a, 56% along b and 56% along c, a contrast of 20 points.", "Between 0.5 and 5 eV, a small sphere of it in water absorbs with its most prominent peak at 2.69 eV, where its cross-section for each volume is 27 μm² per μm³ and ε is −3.0 + 6.5i for the polarisation that absorbs most. By 5 eV that cross-section has risen further, to 64. The sphere's plasmon needs ε₁ near −3.5 and a small ε₂.", "From 0.66 eV to 1.32 eV, ε₁ is negative for one polarisation and positive for another, and that is the widest of several such stretches. But to count as hyperbolic it has to be larger in size than ε₂ in both, and no such range is 0.05 eV wide. Within that stretch it comes nearest at 1.08 eV, where ε is −46 + 23i along a, 8.7 + 35i along b and 13 + 35i along c."]}, "run_times": {"this_property": ["r²SCAN single point with independent-particle optics (12 atoms, 320 k-points, 160-point k-mesh for the optics, 181 bands, k·p interpolation between the k-points): 2.8 min on 4 vCPUs (AMD EPYC)."]}}